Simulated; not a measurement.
{"formula": "Ta5Fe3", "space_group": "P6_3/mcm", "property": "plasma frequency and Fermi velocity", "method": {"name": "r²SCAN", "program": "The DFT code and BoltzTraP2 26.3.1", "known_error": "In our tests on 28 metals, its plasma frequencies missed the measured ones by 13% in the median and were mostly too high, most of all in the magnets Fe and FeSn, at 1.7 and 2.6 times the measured."}, "notes": ["BoltzTraP2 interpolated the bands from 2600 irreducible k-points. The sums over the Fermi surface are at 300 K, without spin–orbit coupling, averaged over magnetic domains. The plasma frequency is Drude's, unscreened. All electrons are taken to have one mean free path λ, which isn't calculated. Correlations that make electrons heavier are left out.", "These are the figures of the magnetic order that is given, and can change much with that order.", "The remaining notes are on the crystal's structure and ground state.", "r²SCAN puts the magnetic metals Cr, Fe and Co too low in energy beside many of their compounds, so one that has been made can seem unstable, most of all where that element is among its competing phases.", "r²SCAN can give a metal moments that are too large, or that the real one lacks, and can choose the wrong order."], "caution": "The crystal's structure or ground state is in some doubt; see the notes after the results.", "values": {"plasma_frequency_eV": 2.42, "rms_fermi_velocity_1e5_m_per_s": 1.97, "resistivity_times_mean_free_path_1e-16_ohm_m2": 17.9, "lowest_plasma_frequency_eV": 2.02, "highest_plasma_frequency_eV": 3.07, "resistivity_times_mean_free_path_along_best_axis_1e-16_ohm_m2": 12.2, "resistivity_times_mean_free_path_along_worst_axis_1e-16_ohm_m2": 23.5, "spin_polarisation_of_current_percent": 16}, "structure": {"cell": {"a": 7.438, "c": 5.156}, "sites": [["Ta", "4d", "1/3", "2/3", 0], ["Ta", "6g", 0.2412, 0, 0.25], ["Fe", "6g", 0.5984, 0, 0.25]], "relaxed_in": "r²SCAN", "starting_structure": "a calculated one from the Alexandria database"}, "ground_state": {"method": "r²SCAN", "program": "dft", "energy_above_hull_meV_per_atom": 165, "magnetic_order": "ferrimagnetic"}, "notes_on_the_results": {"notes": ["The plasma frequency is 2.02 eV in the ab plane and 3.07 along c, with a root mean square of 2.42.", "The resistivity times λ is 23.5 × 10⁻¹⁶ Ω m² in the ab plane and 12.2 along c, with a harmonic mean of 17.9.", "The mean plasma frequency is 1.85 eV for the majority spin and 1.57 eV for the minority spin, which add in squares. In these sums the two spins have 0.49 and 0.41 states per eV and atom, with root-mean-square velocities of 2.04 and 1.88 × 10⁵ m/s. With one relaxation time, the current's spin polarisation is 16%, in favour of the majority spin.", "The remaining notes are on the crystal's structure and ground state.", "In its magnetic order, a distortion strains the crystal by up to 0.4% and shifts atoms by up to 0.02 Å, which is averaged out in the structure that is given."]}, "run_times": {"this_property": ["r²SCAN single point with band energies, 17 runs (16 atoms, 480 k-points, spin-polarised): from 78 s (bands at 150 k-points) to 4.9 min (bands at 320 k-points) on 16 vCPUs (Intel Xeon), summing to 43 min.", "BoltzTraP2, band interpolation and Boltzmann transport, 5 runs (16 atoms): from 5 s (23 bands, 60 irreducible k-points) to 51 s (24 bands, 2,600 irreducible k-points) on 4 vCPUs (AMD EPYC), summing to 83 s.", "Together these used 11 vCPU-hours."]}}